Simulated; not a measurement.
{"formula": "GdMnSbO6", "space_group": "P312", "property": "Mössbauer parameters", "of": {"nucleus": "121Sb"}, "method": {"name": "r²SCAN", "program": "dft", "known_error": "In our tests its isomer shifts missed 16 measured ones by 0.5 mm/s on average, and its quadrupole couplings missed 83 measured ones of various elements, three of them Sb's, by 10% in the median."}, "notes": ["The parameters are for atoms at rest. Velocities are for the γ ray of 37.13 keV. They are calculated without the U, on the structure and in the magnetic order that r²SCAN+U gave. The coupling is eQVzz, for the ground level's tabulated quadrupole moment Q of −543 mb (Stone, IAEA, INDC(NDS)-0833, 2021).", "The hyperfine field rests on the calculated magnetic order, leaves out its orbital and dipolar parts, and isn't given as a value. At Sb in Pd₂MnSb it was 15% too large (Phys. Rev. C 13, OSTI 7362589).", "The isomer shift is against InSb, from the density at the nucleus by a straight line that is fitted to the measured shifts of 16 sites. In our tests that line put InSb itself at +0.47 mm/s, and not at zero. How well it ranks similar crystals hasn't been tested.", "Spin–orbit coupling is left out, which can move the gradients at and beside Gd and Sb. In our tests it moved some heavy elements' by next to nothing, and Bi's in Bi₂Se₃ by over half.", "The gradients are those of the magnetic state, whose order, uneven filling of the orbitals or slight distortion can give a site a gradient or an asymmetry that the structure's symmetry forbids.", "The remaining notes are on the crystal's structure and ground state.", "In our tests on oxides, the gap in r²SCAN with a U missed measured ones by 0.5 eV on average, and was about as often too wide as too narrow.", "r²SCAN+U can choose the wrong magnetic order, or give one to a crystal that really has none."], "structure": {"cell": {"a": 5.093, "c": 4.969}, "sites": [["Gd", "1a", 0, 0, 0], ["Mn", "1d", "1/3", "2/3", 0.5], ["Sb", "1f", "2/3", "1/3", 0.5], ["O", "6l", 0.0108, 0.3714, 0.2841]], "relaxed_in": "r²SCAN+U (U = 1.7 eV on Mn)", "starting_structure": "a guess, made by putting other elements into another crystal's structure, and relaxing or resizing it with learned potentials"}, "values": {"sites": {"Sb": {"isomer_shift_mm_per_s": 7.89, "quadrupole_coupling_mm_per_s": -1.84, "Vzz_1e21_V_per_m2": 4.19, "asymmetry": 0.02, "Vzz_axis": "along c", "contact_hyperfine_field_T": null}}}, "ground_state": {"method": "r²SCAN+U", "program": "dft", "energy_above_hull_meV_per_atom": 0, "magnetic_order": "antiferromagnetic"}, "notes_on_the_results": {"notes": ["At Sb the calculation gives a contact hyperfine field of size 8.2 T.", "By Löwdin's projections, Sb's valence shell holds 0.99 s and 1.77 p electrons, of which the p orbital along the axis of Vzz holds 0.58 electrons, and the two across it 0.60 each on average. These counts move charge from anions to cations, so they compare only between sites with like neighbours, and to about 0.03 electron. In our tests an imbalance of under 0.2 electron followed the gradient poorly. In a few test crystals an s electron was worth about −19 mm/s of shift, and a p electron +1."]}, "run_times": {"this_property": ["r²SCAN single point, 2 runs (18 atoms, spin-polarised): 11 s (45 k-points) and 25 s (180 k-points) on 16 vCPUs (AMD EPYC).", "r²SCAN single point with electric field gradients (18 atoms, 180 k-points, spin-polarised): 41 s on 16 vCPUs (AMD EPYC).", "r²SCAN single point (18 atoms, 180 k-points, spin-polarised): 53 s on 16 vCPUs (AMD EPYC).", "Together these used 35 vCPU-minutes."]}}